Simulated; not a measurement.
{"formula": "SrCu3Se3", "space_group": "R-3", "property": "electric field gradients and quadrupole couplings", "method": {"name": "r²SCAN", "program": "dft", "known_error": "In our tests on 74 crystals, 83 quadrupole couplings of various elements lay typically 10% from the measured ones, and within 25% four times in five, though small ones can be far off."}, "notes": ["The gradients are for atoms at rest. Vzz is the tensor's principal value of largest size. A coupling is the size of eQVzz/h, for the isotope's tabulated quadrupole moment Q (Stone, IAEA, INDC(NDS)-0833, 2021)."], "caution": "Some of these results are doubtful; see the notes after them.", "values": {"sites": {"Sr": {"Vzz_1e21_V_per_m2": -2.46, "asymmetry": 0.0, "isotope": "87Sr", "quadrupole_coupling_size_MHz": 18.2, "highest_NQR_line_MHz": 3.03}, "Cu": {"Vzz_1e21_V_per_m2": 0.74, "asymmetry": 0.84, "Vzz_axis": "at 71° to its shortest bond (to Se)", "isotope": "63Cu", "quadrupole_coupling_size_MHz": 3.95, "highest_NQR_line_MHz": 2.2}, "Se": {"Vzz_1e21_V_per_m2": -3.85, "asymmetry": 0.42}}}, "structure": {"cell": {"a": 6.973, "c": 21.604}, "sites": [["Sr", "6c", 0, 0, 0.1665], ["Cu", "18f", 0.0017, 0.3425, 0.6264], ["Se", "18f", 0.0009, 0.3271, 0.4083]], "relaxed_in": "r²SCAN", "starting_structure": "a calculated one from the Alexandria database"}, "ground_state": {"method": "r²SCAN", "program": "dft", "energy_above_hull_meV_per_atom": 54, "magnetic_order": "none"}, "notes_on_the_results": {"notes": ["By Löwdin's projections, Cu's d orbitals hold 9.76 electrons, and dxy + dx²−y² − (dxz + dyz)/2 − dz² is 0.00, with z along the axis of Vzz. These counts move charge from anions to cations, so they compare only between sites with like neighbours, and to about 0.03 electron. A positive imbalance makes Vzz more positive, but uneven p orbitals, which aren't counted, often outweigh it.", "At Sr and Se, a coarser mesh of k-points may change the gradient by up to a quarter, or by 0.04 × 10²¹ V/m² where it is small.", "Where the asymmetry is near 1, Vzz's sign and axis say little."]}, "run_times": {"this_property": ["r²SCAN single point with electric field gradients, 2 runs (14 atoms): 7 s (320 k-points) and 26 s (675 k-points) on 16 vCPUs.", "r²SCAN single point (14 atoms, 320 k-points): 11 s on 16 vCPUs (AMD EPYC).", "Together these used 12 vCPU-minutes."]}}